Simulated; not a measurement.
{"formula": "MgNiGe2", "space_group": "P4/nmm", "property": "Bader charges", "method": {"name": "r²SCAN, with Bader's analysis of the density", "program": "our DFT code", "known_error": "In our tests on over 100 crystals, our DFT code's and VASP's mean charges of an element differed by 0.01 e in the median, and by about 0.3 e at most, in perchlorates, where our DFT code's match a calculation with all the electrons."}, "notes": ["Sites are numbered by element in the order of the structure's list, and are given only where an element's atoms differ by 0.05 e or more.", "A Bader charge is not an oxidation state: in a salt it's usually smaller, and in an alloy it also counts how the atoms share the space.", "Our own script averages the atoms' charges, and gives any maximum of the density on a bond between two like atoms of a non-metal or metalloid to those atoms.", "Electrons between the atoms, as in an electride, count as an atom's unless the density has a maximum there."], "structure": {"origin_choice": 2, "cell": {"a": 3.743, "c": 9.003}, "sites": [["Mg", "2c", 0.25, 0.25, 0.2673], ["Ni", "2c", 0.25, 0.25, 0.8273], ["Ge", "2a", 0.75, 0.25, 0], ["Ge", "2c", 0.25, 0.25, 0.5657]], "relaxed_in": "r²SCAN", "starting_structure": "a calculated one from the Alexandria database"}, "values": {"mean_charges_e": {"Mg": 1.61, "Ni": -0.77, "Ge": -0.42}, "charges_of_unlike_sites_e": {"Ge1": -0.22, "Ge2": -0.63}, "mean_basin_volumes_Å3": {"Mg": 6.1, "Ni": 16.9, "Ge": 20.0}}, "ground_state": {"method": "r²SCAN", "program": "our DFT code", "energy_above_hull_meV_per_atom": 104, "magnetic_order": "none"}, "notes_on_the_results": {"notes": ["The remaining notes are on the crystal's structure and ground state.", "Another structure of this formula, one from Alexandria in space group Cmcm, lies 18 meV per atom below the crystal."]}, "run_times": {"this_property": ["Our DFT code, r²SCAN single point with Bader charges (8 atoms, 726 k-points): 29 s on 4 vCPUs (Intel Xeon)."]}}